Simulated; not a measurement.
{"property": "capture of carriers at a defect's level", "host": "wurtzite BeO", "formula": "BeO", "space_group": "P6_3mc", "defect": "a vacancy of O", "symbol": "v_O", "level": "(-3/-4)", "series": ["Capture at the levels of v_O in wurtzite BeO", "Capture at the (-3/-4) level of v_O in wurtzite BeO, alone and with a neighbouring defect", "Capture at the (-3/-4) level of defects on a site of O in wurtzite BeO", "Capture at the (-3/-4) level of a vacancy on an anion's site, in several hosts"], "method": "Every value is calculated by DFT, and not measured, in our plane-wave PAW DFT code. Each is under its method's name: the screened hybrid HSE06; DD-r²SCAN, which is r²SCAN with a share of 1/ε∞ = 0.338 of unscreened exact exchange; the middle-range hybrid HISS; or plain r²SCAN, whose gap is too narrow. The cell has 224 sites, on r²SCAN's lattice, with one mean-value k-point and smooth cutoffs centred on 510 eV (HSE06 and HISS) and 540 eV (DD-r²SCAN and r²SCAN). Each charge's start came from a search of many sites, shapes and spins in r²SCAN and HSE06, on an earlier build. HSE06 relaxed those starts. To find two states that a downhill path joins, one charge's structure is then given the other charge and relaxed. Each method relaxed both states at those spins, and followed each along the line through the minima, with closed shells kept unpolarised. Lower electronic states were searched for at both minima's structures, and not at the other points. The points take a looser SCF tolerance than the default, which moved a test's energy by under 0.2 meV. Where the carrier leaves its orbital on the defect, the difference of the two curves is extended as a straight line. Levels have Kumagai and Oba's correction (Phys. Rev. B 89, 195205), and count from that method's own band edges. The ions beyond the cell are added, as a second vibration that a point charge displaces, to the relaxation energies, Huang–Rhys factors, light, barriers and cross-sections. Cross-sections follow Alkauskas, Yan and Van de Walle (Phys. Rev. B 90, 075202), on each method's anharmonic curves. All take HSE06's electron–phonon coupling with the bands within 26 meV of the edge, uncorrected for the cell's charge, and a point charge's Sommerfeld factor at HSE06's harmonic mean mass. That analysis is by our own code. There is no spin–orbit coupling, dispersion term, vibrational entropy or narrowing of the gap by vibrations.", "lab_check": {"result": "This kind missed most of the marks that were set before it was compared with measurements. Only its levels passed. The figures are HSE06's, mostly for Si, Ge and GaN, and no gate oxide or silicon nitride was checked.", "levels": "Passed in HSE06 and DD-r²SCAN, and missed in the other two. 55 of 57 were found, and missed by 0.13 eV on average (10% of the gap), and by up to 0.67. DD-r²SCAN's missed by 0.13, HISS's by 0.18 and r²SCAN's by 0.28. Differences within a host missed by 0.14 eV, which is 90% of their mean size, though those over 0.2 eV had the right sign in 93% of pairs. The only three in oxides (Ga₂O₃ and ZnO) were all about 0.4 eV too shallow (34 to 71% of their depth). HSE06's gaps of GaN and AlN are 8% too narrow, and the other hybrids' 5 to 16% too wide. Oxides' gaps may be further off.", "relaxation_energies": "Missed. 20 were too large by 0.17 eV on average (53% of the measured mean), as an offset and not a factor, and the other hybrids' were larger still. In GaN about 0.07 eV of that comes from how the measured ones are defined. Changes within a host were good to 28%, and those over 0.1 eV had the right sign in 96% of pairs. Ten phonon energies were 37% too low, largely as they leave out the ions beyond the cell.", "light": "Missed. All 16 energies were too low, by 0.45 eV on average (17%; DD-r²SCAN's missed by 12% and HISS's by 11%) and by up to 1.3 in ZnO, though changes over 0.2 eV within a host all had the right sign. Ten widths in GaN were within 11% on average, but their order was unreliable.", "cross_sections": "Missed badly. 30 of 44 got a value. The 16 that release under three times their relaxation energy were off by a median factor of 10, and by up to 10⁵. The other 14 were off by a median factor of about 6,000, and by up to 10¹⁰ or more, nearly all too low, as were all 7 at attractive centres.", "barriers": "Missed. The cross-sections' own had a value for only 11, which missed by 0.02 eV on average, or as much as their size. Of the 16 classical barriers on the curves, 8 were under 0.1 eV, and the rest were 0.12 to 2.3 eV. So a high barrier or a small cross-section here doesn't show that the real capture is slow."}, "known_error": "A random sample, of 69 levels of 25 defects, was repeated in HSE06 in a cell about twice as large, at one k-point. In gaps over 2 eV the levels moved by 0.3% of the gap on average, the relaxation energies by 1.5% of their mean and the barriers by 5% of theirs. In narrower gaps those were 1.3%, 7% and 27%, the last mostly in a few cases. Cross-sections typically moved under twofold, but at worst by over 10⁵ (in Ge). By the later, fuller set of those repeats, about one in nine distances between the minima, and one in seven Huang–Rhys factors, moved by 10% or more. Searching 26 crossings in all coordinates changed their barriers by about 20% of their mean, and lowered 5 by over 0.1 eV. In a small cell, VASP's HSE06 repeated 172 sums of the two relaxation energies to 0.3% of their mean in the wider gaps, and to 0.5% in the narrower. In one more it ended in another electronic state, and was 55% higher. A barrier that rests on an extended curve is rough. Searching 61 defects again, with three times the random moves, found a lower state at 7 of their 183 stable charges (4%).", "definitions": "Q is the mass-weighted distance along the straight line from the higher charge's minimum (x = 0) to the lower's (x = 1). A charge's relaxation energy is its energy at the other's structure above its own minimum. Its phonon energy is from the cell's curvature along Q about that minimum, and its Huang–Rhys factor counts the phonons in its relaxation. A barrier on the curves is the least classical energy at which the two states meet, with the carrier at its band's edge. Tunnelling or a crossing off the line can make a real activation energy far lower, and a repulsive centre's field adds to it. Marcus's is (released − λ)²/4λ, for the mean relaxation energy λ, where the two are within twofold. A capture is inverted if it releases more than the final charge's relaxation energy. Light's energies are vertical ones, between the level and that band's edge. They're given where they lie in the gap and both charges keep the carrier on the defect, and don't show that it glows. A width is at half height, for a Gaussian. It takes one vibration along the line for all those in the cell, and so is narrower than they would give wherever soft and stiff ones both take part. A cross-section is for direct capture by many phonons alone, into one final structure, and is the coefficient over √(3kT/m), with the density-of-states mass. It leaves out capture through excited or hydrogen-like states, other vibrations, Auger capture and light, so a real one can be far larger. The carrier is taken to be in its band, though many oxides trap holes by themselves. A host's atom between the sites, with an empty site beside it, has sometimes just swung aside by about 1 Å, with its bonds whole. A small v is a vacancy.", "notes_with_values_in_HSE06_unless_they_name_another_method": ["Some of these results are doubtful; see the notes after them."], "band_gap_eV": {"HSE06": 9.56, "DD-r²SCAN": 11.71, "HISS": 10.84, "r²SCAN": 8.56}, "level_above_valence_band_eV": {"HSE06": 8.67, "DD-r²SCAN": 10.04, "HISS": 9.48, "r²SCAN": 8.0}, "distance_between_the_minima_u½Å": {"HSE06": 2.56, "DD-r²SCAN": 2.58, "HISS": 2.59, "r²SCAN": 2.54}, "longest_move_of_an_atom_Å": {"HSE06": 0.72, "DD-r²SCAN": 0.72, "HISS": 0.72, "r²SCAN": 0.71}, "part_of_each_relaxation_energy_from_ions_beyond_the_cell_eV": 0.35, "states": [{"charge": -3, "net_spin_μB": 1, "structure_in_HSE06": "Of the host's other atoms, these have drawn together: Be–Be from 2.68 to 2.01 Å, Be–Be from 2.69 to 2.16 Å, Be–Be from 2.69 to 2.09 Å, Be–Be from 2.69 to 2.04 Å and Be–Be from 2.68 to 2.02 Å, and 3 more pairs. Of the host's other atoms, these have drawn apart: Be–O from 1.65 to 2.62 Å, Be–O from 1.64 to 2.49 Å, Be–O from 1.65 to 2.35 Å and Be–O from 1.65 to 2.54 Å.", "relaxation_energy_eV": {"HSE06": 1.91, "DD-r²SCAN": 1.96, "HISS": 1.99, "r²SCAN": 1.9}, "phonon_energy_meV": {"HSE06": 75, "DD-r²SCAN": 76, "HISS": 77, "r²SCAN": 75}, "Huang_Rhys_factor": {"HSE06": 23.0, "DD-r²SCAN": 24.0, "HISS": 24.0, "r²SCAN": 23.0}}, {"charge": -4, "net_spin_μB": 0, "relaxation_energy_eV": {"HSE06": 1.38, "DD-r²SCAN": 1.45, "HISS": 1.44, "r²SCAN": 1.37}, "phonon_energy_meV": {"HSE06": 61, "DD-r²SCAN": 62, "HISS": 62, "r²SCAN": 61}, "Huang_Rhys_factor": {"HSE06": 19.0, "DD-r²SCAN": 20.0, "HISS": 20.0, "r²SCAN": 19.0}}], "electron_capture": {"reaction": "v_O(-3) + e⁻ → v_O(-4)", "centre": "repulsive", "energy_released_eV": {"HSE06": 0.89, "DD-r²SCAN": 1.68, "HISS": 1.36, "r²SCAN": 0.55}, "barrier_on_the_curves_eV": {"DD-r²SCAN": 0.02, "HISS": 0.0}, "Marcus's_barrier_eV": {"HSE06": 0.09, "DD-r²SCAN": 0.0, "HISS": 0.02, "r²SCAN": 0.18}, "emitted_light_eV": {"DD-r²SCAN": 0.22}, "absorbed_light_that_frees_the_carrier_eV": {"HSE06": 2.8, "DD-r²SCAN": 3.63, "HISS": 3.36, "r²SCAN": 2.46}, "doubts_on_the_cross_section": "In HSE06 the curves cross close to the minimum at which the coupling was taken, where a coupling that is linear in the move vanishes, so the cross-section may be off tenfold or more, mostly by being too small. A point charge overstates the repulsion of so heavy or weakly screened a carrier.", "direct_multiphonon_cross_section_at_300_K_cm²": {"HSE06": "under 1e-24", "r²SCAN": "under 1e-24"}, "in_HSE06": {"coupling_eV_per_u½Å": 0.034, "coupling_taken_at": "v_O(-3)", "Sommerfeld_factor_at_300_K": 6.6e-09}}, "hole_capture": {"reaction": "v_O(-4) + h⁺ → v_O(-3)", "centre": "attractive", "energy_released_eV": {"HSE06": 8.67, "DD-r²SCAN": 10.04, "HISS": 9.48, "r²SCAN": 8.0}, "barrier_rests_on_an_extended_curve_in": "HSE06, DD-r²SCAN, HISS and r²SCAN", "barrier_on_the_curves_eV": {"HSE06": "over 2.5", "DD-r²SCAN": "over 2.5", "HISS": "over 2.5", "r²SCAN": "over 2.5"}, "Marcus's_barrier_eV": {"HSE06": "over 2.5", "DD-r²SCAN": "over 2.5", "HISS": "over 2.5", "r²SCAN": "over 2.5"}, "emitted_light_eV": {"HSE06": 6.76, "DD-r²SCAN": 8.08, "HISS": 7.49, "r²SCAN": 6.1}, "absorbed_light_that_frees_the_carrier_eV": {"DD-r²SCAN": 11.49}, "doubts_on_the_cross_section": "In HSE06 the capture releases over three times its relaxation energy, where one vibration gives far too little, and other routes usually take over. An attractive centre often captures much faster through its hydrogen-like states.", "direct_multiphonon_cross_section_at_300_K_cm²": {"HSE06": "under 1e-24", "DD-r²SCAN": "under 1e-24", "HISS": "under 1e-24", "r²SCAN": "under 1e-24"}, "in_HSE06": {"coupling_eV_per_u½Å": 0.013, "coupling_taken_at": "v_O(-3)", "Sommerfeld_factor_at_300_K": 88.0}}, "agreement_between_methods": {"the_level_lies": {"in the gap's upper half": "HSE06, DD-r²SCAN, HISS and r²SCAN"}, "the_lower_barrier_on_the_curves_is": {"the electron's": "HSE06, DD-r²SCAN, HISS and r²SCAN"}, "the_electron's_capture_is": {"not inverted": "HSE06, HISS and r²SCAN", "inverted": "DD-r²SCAN"}, "the_hole's_capture_is": {"inverted": "HSE06, DD-r²SCAN, HISS and r²SCAN"}, "range_of_λ_among_the_hybrids_as_percent_of_its_mean": 4}, "atoms_in_HSE06": {"orbital_that_takes_the_carrier": "By Löwdin's projections at x = 0.5 and one k-point, which can make like atoms differ, it has 19% on Be3 (mostly s), 18% on Be5 (mostly p), 10% on Be2 (mostly s), 9% on Be7 (mostly s), 9% on Be6 (mostly s) and 8% on Be4 (mostly p), and 1% on the half of the atoms that is furthest from the defect.", "bonds_and_near_distances_that_change_most_Å_from_-3_to_-4": ["Be8–O4 1.692 → 2.566", "Be5–Be8 2.763 → 2.113", "Be3–Be8 2.592 → 2.032", "O3–Be5 2.021 → 2.195", "Be5–Be4 2.017 → 1.918", "Be2–Be4 2.103 → 2.195"], "columns": "atom | place at x = 0, in Å from the defect's middle | move to x = 1, in Å | moments at x = 0 and 1, in μB"}, "curves_in_HSE06": {"columns": "x | Q in u½Å | the cell's energy in eV above its own minimum, of v_O(-3) | of v_O(-4). Brackets mark a point that the curve leaves out, as one charge's electrons are changing their state there or before it, and a dash one that wasn't obtained.", "points": ["-0.43 | -1.10 | 1.466 | 3.164", "-0.31 | -0.80 | 0.640 | 2.175", "-0.22 | -0.56 | 0.271 | 1.667", "0.00 | 0.00 | 0.000 | 1.026", "0.17 | 0.43 | 0.091 | 0.785", "0.33 | 0.85 | 0.295 | 0.604", "0.50 | 1.28 | 0.551 | 0.422", "0.67 | 1.71 | 0.841 | 0.231", "0.83 | 2.13 | 1.185 | 0.070", "1.00 | 2.56 | (1.558) | 0.000", "1.25 | 3.19 | (2.143) | 0.218", "1.40 | 3.59 | (2.781) | 0.627", "1.75 | 4.49 | (5.341) | 2.620"]}, "host_crystal": {"primitive_cell_Å": ["2.6907 0.0000 0.0000", "-1.3454 2.3303 0.0000", "0.0000 0.0000 4.3706"], "supercell_matrix": [[-3, -5, 1], [-5, -3, -1], [4, 1, -2]], "nearest_image_Å": 12.5, "means_over_directions_in_r²SCAN": {"optical_permittivity": 2.96, "static_permittivity": 6.98, "mean_longitudinal_optical_phonon_meV": 137}, "masses_of_one_band_and_valley_in_HSE06": {"electron": {"density_of_states": 0.57, "harmonic_mean": 0.57}, "hole": {"density_of_states": 1.5, "harmonic_mean": 0.88}}}, "notes_on_the_results": {"notes_with_values_in_HSE06_unless_they_name_another_method": ["This v_O(-3) lies 0.03 eV above the lowest that was found at that charge. The level between the two charges' lowest states is at 8.70 eV from the valence band's edge.", "v_O(-3) is never the lowest charge (a negative U), by at least 0.10 eV: -2 and -4 are equal at 8.80 eV from the valence band's edge.", "The search for starts, in HSE06 or r²SCAN, met a state a little under its own lowest v_O(-4), at this charge or another, in which the host had rearranged further or another defect had formed. That state wasn't taken as a start.", "In HSE06, DD-r²SCAN, HISS and r²SCAN the charge correction of v_O(-4) is large or fits poorly, so the level is less sure.", "In HSE06, DD-r²SCAN, HISS and r²SCAN the carrier changes its orbital on the defect between the minima. The curves keep to one orbital, so barriers beyond that change are less sure.", "In HSE06, DD-r²SCAN, HISS and r²SCAN an atom moves by over 0.6 Å, so one straight vibration describes the change only roughly."]}, "run_times": ["HSE06 relaxation and search for lower electronic states in our DFT code, 3 runs (223 atoms): 21 to 27 s each on one H100.", "HSE06 in our DFT code: both charges' relaxations, the points of both curves, and the searches for lower electronic states (223 atoms): 202 s on one H100.", "HSE06 relaxation of the perfect supercell, and band edges in the primitive cell, in our DFT code (224 atoms): 22 s on one H100.", "HSE06 electron–phonon couplings with the band edges in our DFT code (223 atoms): 99 s on one H100.", "DD-r²SCAN in our DFT code: both charges' relaxations, the points of both curves, and the searches for lower electronic states (223 atoms): 248 s on one H100.", "DD-r²SCAN relaxation of the perfect supercell, and band edges in the primitive cell, in our DFT code (224 atoms): 14 s on one H100.", "HISS in our DFT code: both charges' relaxations, the points of both curves, and the searches for lower electronic states (223 atoms): 233 s on one H100.", "HISS relaxation of the perfect supercell, and band edges in the primitive cell, in our DFT code (224 atoms): 36 s on one H100.", "r²SCAN in our DFT code: both charges' relaxations, the points of both curves, and the searches for lower electronic states (223 atoms): 808 s on 32 vCPUs (AMD EPYC 9755).", "r²SCAN relaxation of the perfect supercell, and band edges in the primitive cell, in our DFT code (224 atoms): 10 s on 32 vCPUs (AMD EPYC)."]}